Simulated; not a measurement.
{"formula": "GeSi", "space_group": "F-43m", "property": "point defect", "of": {"defect": "Cr on Ge's site"}, "method": {"name": "HSE06 supercell at one k-point, with the atoms relaxed from where r²SCAN left them after a search in PBEsol, and corrected for its size, with r²SCAN's changes of energy in a larger supercell of 128 atoms", "program": "VASP 6.6.1, with our DFT code for the band gap and the permittivities, our DFT code for the step to the valence-band top, and pydefect 0.10.1 for the correction", "known_error": "Twelve levels of V to Ni in five semiconductors, none an oxide or halide, lay 0.2 eV too near the valence band on average and up to 0.75; those tests had no larger supercell and no relaxation in the hybrid. This method failed a later check on 3d metals on a host atom's site, though it would have passed without the cases in Ge. It missed 10 of 29 measured levels, and we allowed at most a fifth. With each missed one put at a band edge, it was off by 22% of the gap on average, and a guess of mid-gap by 22%. That leaves out 16 more, which it hadn't settled or hadn't been run for. Of the 14 in hosts other than Ge it missed 1, and was off by 9%, against that guess's 22%. Any check of this hybrid's levels against measurement, here or in the notes, used r²SCAN's step from the supercell's highest filled level to the valence-band top. None was repeated with the hybrid's own step, which is used here. That step is calculated in our DFT code, and is taken to be the same in VASP."}, "notes": ["Where Cr has a partly filled d or f shell, its levels are less sure, since its starting structures and spins come from semilocal functionals, and a hybrid too can misplace such a shell.", "Only the nearest neighbours are listed, so longer bonds may be left out."], "caution": "Some of these results are doubtful; see the notes after them.", "values": {"host_band_gap_eV": 1.1, "stable_charges": [0, -1], "transition_levels": [{"charges": "0/-1", "above_valence_band_eV": 0.59, "below_conduction_band_eV": 0.51}], "capture_of_a_carrier": {"charge_before": -1, "captures": "hole", "zero_phonon_line_eV": 0.59, "relaxation_energy_eV": 0.2, "mean_phonon_energy_meV": 28, "huang_rhys_factor": null, "classical_barrier_to_nonradiative_capture_eV": null, "emission_peak_if_radiative_eV": 0.38, "emission_width_at_300_K_eV": 0.25}}, "structure": {"cell": {"a": 5.545}, "sites": [["Ge", "4a", 0, 0, 0], ["Si", "4c", 0.25, 0.25, 0.25]], "relaxed_in": "r²SCAN", "starting_structure": "a calculated one from the Materials Project"}, "ground_state": {"method": "r²SCAN", "program": "our DFT code", "energy_above_hull_meV_per_atom": 13, "magnetic_order": "none"}, "notes_on_the_results": {"notes": ["Charges from +2 to −4 were calculated, in a supercell of 54 atoms whose images lie 11.8 Å apart. There, at one mean-value k-point, away from Γ, VASP relaxed 42 defect structures with PBEsol, and then, with r²SCAN, the best at each charge that the defect held. A relaxation stops, often at its first step in the second functional, once it is predicted to gain under 4 meV more in the first or 8 meV in the second, and that gain is counted. One that runs out of steps may have up to 50 meV left. The size correction (after Kumagai and Oba) uses a static permittivity of 13.0.", "VASP then relaxed the perfect cell and five of the defect's structures in HSE06, on the same lattice. The perfect cell's atoms hardly moved. The valence-band top is the perfect cell's highest level, moved by HSE06's own step from its k-point to the true top, and the gap of 1.1 eV is HSE06's by our DFT code. The step from the perfect cell's highest filled level to the valence-band top is 0.26 eV, by two HSE06 runs in our DFT code on r²SCAN's structures: the perfect supercell at its one k-point, and the crystal's own cell on a k-mesh. Having only one k-point shifts that level, usually downwards through the exact exchange, and counting the step from it cancels that error.", "With r²SCAN, VASP also relaxed the states that are stable or nearly so in a larger supercell, of 128 atoms whose images lie 15.7 Å apart, and corrected them likewise. That changed their energies by +0.02 eV at 0, +0.07 eV at −1 and +0.07 eV at −2. HSE06 wasn't run in that cell, and its energies at those charges are given the same changes.", "As the Fermi level rises through the gap, the defect's charge goes from 0 to −1. (0/−1) lies 0.59 eV above the valence-band top and 0.51 eV below the conduction-band bottom. No positive state was found to be stable in the gap.", "Counting from the valence-band top, the study from r²SCAN's energies, in the same gap, has (0/−1) at 0.68 eV.", "At a charge of 0, with two unpaired electrons and 80% of the atoms' spin on one Cr, it has 4 Si at 2.44 Å, where Ge had 4 Si at 2.40 Å. At a charge of −1, with three unpaired electrons and 85% of the atoms' spin on one Cr, it has 4 Si at 2.41 Å, where Ge had 4 Si at 2.40 Å.", "In HSE06 some of the charge is in a band at a charge of −3, so that state is left out.", "The defect's own relaxation in HSE06 gained 0.02 eV at 0, 0.01 eV at −1, 0.01 eV at −2 and 0.02 eV at −4.", "At a charge of −1 the defect can capture a hole from the valence-band top, which frees 0.59 eV. The atoms then move, by 3.1 amu^½ Å in mass-weighted distance, and give 0.20 eV to phonons, so the emission peaks at 0.38 eV. By the forces that set off that motion, the phonons' mean energy is 28 meV. That makes the band 0.18 eV wide at half its height in the cold, and 0.25 eV at 300 K. The classical barrier to capture and the Huang–Rhys factor are too sensitive to the small forces that were left on the initial structure to be given. Any error in HSE06's gap passes into these energies. Stiff modes rule the phonons' mean energy, so a Huang–Rhys factor made from it would be a lower bound. This isn't the light of a transition within Cr's own d or f shells, which wasn't calculated. In our one test, HSE06 put the emission of C in GaN 0.6 eV too low.", "Another form of this crystal is 5 meV per atom lower, so this one may be unstable to a distortion that this supercell can't hold.", "The functionals r²SCAN and HSE06 agree that this defect can turn negative (an acceptor level), and that it is stable at a charge of 0 and −1. A level counts here however deep it is, and needn't dope the crystal. The one level that can be compared is (0/−1): r²SCAN and HSE06 put it 62% and 54% of the way up their gaps, and differ by 8% of the gap. These results aren't independent: the hybrid starts from r²SCAN's structures and spins and tries no other charge, and r²SCAN takes HSE06's band edges. The defect wasn't calculated in DD-RSH-CAM.", "The remaining notes are on the crystal's structure and ground state.", "At its size, the gap in r²SCAN is typically 20 to 40% too narrow, by our tests, and can be under half the real one."]}, "run_times": {"this_property": ["Our DFT code, r²SCAN single point (2 atoms, 6×6×6 k-mesh): 2 s on 4 vCPUs (AMD EPYC 9R05).", "Our DFT code, HSE06 single point with band energies (2 atoms, 7×7×7 k-mesh, bands at 3 k-points): 6 s on 16 vCPUs (AMD EPYC).", "Our DFT code, r²SCAN single point with band energies (2 atoms, 432 k-points, bands at 4 k-points): 3 s on 4 vCPUs (Intel Xeon 6975P-C).", "Our DFT code, r²SCAN DFPT Γ-point phonons, permittivity and Born charges with their ground state (2 atoms, 7×7×7 k-mesh, 10×10×10 k-mesh for the density and further k-points of its own for the field's response): 12 s on 4 vCPUs (Intel Xeon 6975P-C).", "pydefect, finite-size charge corrections, 50 runs: 1 to 4 s each on 4 vCPUs, summing to 1.8 min.", "Our DFT code, HSE06 single point of the perfect supercell for the step to the valence-band top (54 atoms, 1 k-point): 18 s on 16 vCPUs (Intel Xeon).", "Our DFT code, HSE06 single point with band edges for the step to the valence-band top (2 atoms, 576 k-points): 9 s on 16 vCPUs (Intel Xeon).", "Its runs, timed or not, include those on the perfect crystal, and the semilocal search for the defect's structures."]}}